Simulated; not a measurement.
{"film": "amorphous In–Ga oxide (In:Ga = 3:1)", "defect": "one added H", "method": "Plane-wave PAW DFT in VASP 6.6.1, with the potentials In_d, Ga_d_GW, Zn, O and H, at 450 eV, in a periodic amorphous cell of about 72 metal atoms, made self-consistent at the one k-point (¼, ¼, ¼). Each run begins with a rough one in PBEsol, which in a charged cell gives a BRMIX warning, as it starts from neutral atoms. Every run is a single point at a structure that r²SCAN relaxed in our DFT code, in a cell that a learned potential had quenched. A defect's structure is a minimum from a search about one site. It needn't be the lowest there, nor its charge the stable one. The cell has one defect for about 100 O, and a uniform background cancels any charge. Its O are matched to the perfect film's by the least movement, which also names any vacant site, and a distance from the defect is from the nearest of that site and its H. r²SCAN and LAK are meta-GGAs, and HSE06 is a screened hybrid. A shift is a core electron's binding energy, as XPS sees it, less its element's mean in the perfect cell. An initial-state shift has no hole, and is that of the depth of r²SCAN's 1s level, for the metals too. A shift with the hole comes from the cost in total energy of taking an electron from one atom's O 1s, In 3d, Ga 2p or Zn 2p shell and out of the cell, while the valence electrons relax, without spin, and the atoms and the other core electrons are held. That cost less the 1s level's depth is set against its mean over eight O, or two atoms of that metal, drawn at random from the perfect cell, and the difference is added to the initial-state shift. A defect's cell is aligned with the perfect one on the levels of the half of the atoms that lie furthest from the defect. The atoms described are any hydroxyl's O, the nearest metal to any H on metal and, where electrons are trapped, the nearby metal or pair of metals whose spheres gain most s electrons in r²SCAN. Beside an H, those must also match the metals that hold the electrons in our DFT code. If that leaves no O or no metal, the most changed one is added, which is that within 4 Å whose 1s level the defect moves most, up or down. In, Ga and Zn count as bonded to O within 2.65, 2.35 and 2.5 Å, and to H within 2.45, 2.2 and 2.25, and H to O within 1.3.", "film's_making": "The film is modelled by 8 cubic, periodic and stoichiometric cells of 180 atoms, with no surface and no hydrogen of their own. A learned potential cooled each from a melt, at 10 K/ps from 1,900 to 700 K, at no pressure. r²SCAN relaxed the cells to zero pressure, though a cube keeps a shear stress of about 1 GPa, and aged them: it put a vacancy (neutral, and +2) or a proton at each O, or a hydride beside each metal atom, relaxed, undid that and relaxed again, and kept any form that was over 0.04 eV lower with no O–O or metal–metal bond. A wider search can still find lower ones. A sputtered or ALD film isn't made so, and its structure may differ.", "known_errors": "An initial-state shift can have the wrong sign beside a defect: in our first 450 or so defects, r²SCAN's hole added 0.4 to 1.0 eV at a hydroxyl, and took 0.3 to 1.0 eV from a metal with trapped electrons, 0.2 ± 0.1 from a hydride's metal and 0.1 ± 0.2 from an O beside a vacancy. Beside a charged defect that was alone, with no free carriers, the shifts would be roughly 0.2 eV higher for each positive charge and lower for each negative one, which can be 100% of them, and that isn't added. The few drawn atoms leave the zero of the shifts with a hole unsure by about 0.04 eV, or 8% of a shift of 0.5 eV. In five defects' cells, a cutoff of 600 eV or four k-points moved r²SCAN's shifts by at most 0.01 eV, or 2% of their mean size. Between gases, such shifts were within about 5% of those of PySCF with all electrons, though each metal had only two or three gases. No larger cell was tried, and no second code has repeated a film.", "lab_check": "Against hydroxyls' measured O 1s shifts in eight crystalline hydroxides and oxyhydroxides, r²SCAN's were 14% (0.16 eV) off on average, mostly too small, which passes our bar of 25%. LAK's and HSE06's were 12% off. In amorphous InGaZnO₄, ZnGa₂O₄ and ZnAl₂O₄, seven separations of O 1s from a metal's line, less the same in that metal's own oxide, were 92% (0.23 eV) off in r²SCAN, which misses that bar, though the sources themselves scatter by 0.1 to 0.3 eV. The shifts of metal–metal bonds in GaSe and InSe had the right sign and were 33% too small, but are too few for a test. No shift at a vacancy or a hydride was checked.", "series": "XPS shifts: added H atoms in amorphous In–Ga oxide (In:Ga = 3:1)", "cell": {"name": "cell 6, site 151", "atoms_with_no_defect": "In54 Ga18 O108", "side_Å": 13.28, "film's_density_g/cm³": 6.51}, "charge": "+1", "hydrogen_is": "a hydroxyl", "atoms_within_4_Å_of_the_defect_or_described_below,_by_their_numbers_in_this_cell,_xyz_in_Å": "H 180: 0.00 0.00 0.00; O 84: -0.28 -0.17 0.92; O 107: -0.90 -0.89 -1.52; Ga 58: -2.14 -0.56 0.15; In 9: 0.71 1.40 2.01; O 174: 1.00 1.49 -1.94; O 151: -2.41 1.33 0.15; In 0: -0.02 -2.78 -1.07; O 119: 2.44 1.64 0.86; Ga 55: 2.54 1.51 -0.91; O 152: -1.81 -2.51 0.31; In 2: 0.56 -0.24 -3.14; O 144: 1.22 -0.39 3.21; O 106: 1.00 -3.26 0.69; O 117: 0.12 3.50 1.19; In 35: 2.21 -2.01 2.24; O 173: 3.39 0.04 -1.58; In 46: -0.97 -3.05 2.11; O 156: -3.48 -0.49 1.61; O 83: 1.29 -2.39 -2.81; O 100: -0.82 2.14 3.27", "atoms": [{"line": "O 1s of atom 84", "is": "a hydroxyl's O", "neighbours_(and_how_many_O_each_metal_has)": "Ga at 2.05 Å (6 O), In at 2.15 Å (6 O); H at 0.973 Å", "from_the_defect_Å": 0.97, "in_the_perfect_film": "Ga at 1.90 Å (6 O), In at 2.15 Å (5 O), In at 2.29 Å (6 O)", "moved_from_there_Å": 0.73, "initial-state_shift_in_r²SCAN_eV": 0.66, "of_which_the_change_from_the_perfect_film_eV": 1.18, "shift_with_the_hole_eV": {"r²SCAN": 1.46, "LAK": 1.59, "HSE06": 1.45}}, {"line": "Ga 2p of atom 58", "is": "the most changed metal within 4 Å", "neighbours": "O at 1.90, 1.98, 1.99, 2.03, 2.05 and 2.11 Å; nearest metal In at 3.04 Å", "from_the_defect_Å": 2.22, "in_the_perfect_film": "O at 1.90, 1.91, 2.04, 2.06, 2.08 and 2.16 Å; nearest metal In at 3.07 Å", "moved_from_there_Å": 0.15, "initial-state_shift_in_r²SCAN_eV": 0.13, "of_which_the_change_from_the_perfect_film_eV": 0.42, "shift_with_the_hole_eV": {"r²SCAN": 0.07, "LAK": 0.15, "HSE06": 0.07}}], "other_atoms_within_4_Å": {"columns": "the atom (and its neighbours), its distance from the defect in Å, its initial-state shift in r²SCAN, and the change in that from the perfect film, in eV", "rows": ["O 107 (In3Ga) 1.98 0.14 0.12", "In 9 (6 O, was 5 O) 2.55 -0.22 -0.19", "O 174 (In2Ga) 2.65 0.01 0.11", "O 151 (In2Ga) 2.75 -0.42 0.01", "In 0 (5 O) 2.98 0.54 0.18", "O 119 (In2Ga) 3.06 -0.14 -0.12", "Ga 55 (4 O) 3.10 -0.04 0.00", "O 152 (In3Ga) 3.12 0.47 0.48", "In 2 (6 O) 3.20 -0.08 0.06", "O 144 (In4) 3.46 0.00 0.09", "O 106 (In4) 3.48 0.63 0.19", "O 117 (InGa2, was Ga2) 3.70 0.16 0.33", "In 35 (6 O) 3.74 0.22 0.06", "O 173 (InGa2) 3.74 0.33 0.00", "In 46 (5 O, was 6 O) 3.83 0.44 0.41", "O 156 (In2Ga2) 3.87 0.06 0.28", "O 83 (In4) 3.91 0.12 0.05", "O 100 (In2Ga2) 3.99 0.47 -0.01"]}, "initial-state_shifts_in_r²SCAN_of_the_cell's_107_O_other_than_a_hydroxyl's": {"mean_change_from_the_perfect_film_of_the_12_within_4_Å_eV": 0.13, "greatest_eV": {"here": 0.95, "at_the_same_sites_in_the_perfect_film": 0.85}, "number_over_+0.8_eV": {"here": 2, "at_the_same_sites_in_the_perfect_film": 3}}, "rough_addition_to_the_shifts_beside_the_defect_if_it_were_alone,_with_no_background_or_free_carriers,_as_a_point_charge_in_the_film's_calculated_static_permittivity_eV": 0.17, "mean_seconds_for_one_hole_on_16_vCPUs,_with_the_last_two_starting_from_r²SCAN's_orbitals": {"the start in PBEsol": 364, "r²SCAN": 552, "LAK": 878, "HSE06": 2924}, "run_times": ["r²SCAN ground state, with core levels and field gradients, in VASP, 2 runs (180 to 181 atoms): 651 to 853 s each on 16 vCPUs (AMD EPYC).", "single points with a core hole in r²SCAN, then LAK, then HSE06, in VASP, 2 runs (181 atoms): 4,060 to 5,379 s each on 16 vCPUs (AMD EPYC).", "LAK ground state, with core levels and field gradients, in VASP (181 atoms): 660 s on 16 vCPUs (AMD EPYC).", "HSE06 ground state, with core levels and field gradients, in VASP (181 atoms): 4,371 s on 16 vCPUs (AMD EPYC)."]}